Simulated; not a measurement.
{"formula": "SrTeSe3", "space_group": "Pnma", "property": "dielectric response", "method": {"name": "r²SCAN perturbation theory for the field, and r²SCAN+rVV10 finite displacements for the vibrations, at 0 K", "program": "dft", "known_error": "In our tests against measurements, in r²SCAN, electronic permittivities of main-group and closed-shell compounds were typically 4% too high (65 crystals)."}, "notes": ["The indices and the reflectance, at normal incidence, hold well below the gap and above the vibrations, and the polarisability is by Clausius and Mossotti's relation. A single permittivity is a mean over directions, and the single index and the reflectance follow from the mean electronic permittivity. The principal indices are listed lowest first, and the birefringence is their spread.", "Tensors have x along a and y in the plane of a and b, and a Born tensor is that of the atom at its site's listed position, with a row for each direction of the field. An element's sites are numbered in the structure's order.", "The listed frequencies are harmonic, at Γ and transverse, with each degenerate set given once, and a negative one is imaginary. Stability away from Γ wasn't calculated.", "The remaining notes are on the crystal's structure and ground state.", "The ground state's band edges weren't searched for again with spin–orbit coupling, so its gap with that may be too wide. The ground state's two gaps alone don't show whether spin–orbit coupling has inverted the bands."], "caution": "Some of these results are doubtful; see the notes after them.", "structure": {"cell": {"a": 8.624, "b": 4.186, "c": 14.919}, "sites": [["Sr", "4c", 0.0916, 0.25, 0.1743], ["Te", "4c", 0.3311, 0.25, 0.9357], ["Se", "4c", 0.1867, 0.25, 0.7819], ["Se", "4c", 0.3603, 0.25, 0.4996], ["Se", "4c", 0.4711, 0.25, 0.1231]], "relaxed_in": "r²SCAN+rVV10", "starting_structure": "a calculated one from the Alexandria database"}, "values": {"static_permittivity": null, "electronic_permittivity": 20.6, "ionic_permittivity": null, "refractive_index": 4.54, "principal_refractive_indices": [3.636, 4.445, 5.375], "birefringence": 1.739, "reflectance_below_the_gap": 0.408, "electronic_polarisability_Å3_per_formula_unit": 27.9, "static_permittivity_tensor": null, "electronic_permittivity_tensor": [[19.8, 0, 0], [0, 28.9, 0], [0, 0, 13.2]], "born_charges_e": [{"site": "Sr", "mean": 3.01, "tensor": [[3.27, 0, -0.2], [0, 2.13, 0], [0.06, 0, 3.64]]}, {"site": "Te", "mean": 6.95, "tensor": [[4.97, 0, 1.82], [0, 11.57, 0], [0.88, 0, 4.32]]}, {"site": "Se1", "mean": -2.09, "tensor": [[-2.36, 0, -1.54], [0, -1.06, 0], [-0.83, 0, -2.86]]}, {"site": "Se2", "mean": -3.5, "tensor": [[-2.12, 0, -0.89], [0, -6.31, 0], [-0.49, 0, -2.07]]}, {"site": "Se3", "mean": -4.37, "tensor": [[-3.76, 0, -1.35], [0, -6.32, 0], [-0.25, 0, -3.03]]}], "infrared_active_frequencies_cm-1": [22, 43, 63, 68, 74, 80, 82, 93, 116, 117, 121, 129, 132, 133, 136, 144, 147, 150, 169, 177, 191, 212], "permittivity_that_each_adds": null, "other_optical_frequencies_cm-1": [-52, 36, 41, 47, 47, 52, 61, 64, 76, 79, 83, 84, 90, 97, 98, 98, 105, 111, 113, 114, 116, 117, 119, 124, 131, 132, 138, 141, 142, 153, 155, 186, 186, 196, 209], "highest_polar_longitudinal_frequency_cm-1": 215}, "ground_state": {"method": "r²SCAN+rVV10", "program": "dft", "energy_above_hull_meV_per_atom": 23, "magnetic_order": "none"}, "notes_on_the_results": {"notes": ["The least direct gap is only 0.36 eV in r²SCAN+rVV10, whose gaps are usually too narrow, so the electronic permittivity and the figures that grow with it may be too large. In our tests r²SCAN's ε∞ was 7% above measurement in GaAs, but 29% in Cu₂O, whose band edge has d states.", "The static permittivity is too unsure to count as a result. A vibration at Γ is imaginary, at 52i cm⁻¹, so in r²SCAN+rVV10 the crystal would distort, unless zero-point motion or heat holds it. The ions' response holds only at a minimum. Moving the atoms along the vibration at 52i cm⁻¹ would lower the space group to P2_12_12_1. As calculated, the static permittivity would be 36.3 along a, 1387 along b and 26.7 along c, with a mean of 483.", "The lowest optical vibration's kinetic energy is 79% Te and 21% Se, and the highest one's 51% Se and 47% Te.", "By site, the lowest vibration's kinetic energy is 79% Te and 12% Se2.", "Spin–orbit coupling may invert the bands, and these values, which leave it out, could then be far off.", "With so narrow a gap the electronic permittivity can be far off.", "The structure's symmetry forbids piezoelectricity.", "The remaining notes are on the crystal's structure and ground state.", "The crystal lies 23 meV per atom above another structure of this formula, one built by analogy with a form of SrBiSe₃, in space group P2_12_12_1.", "In r²SCAN+rVV10, a gap as narrow as this crystal's is often half the real one, or less."]}, "run_times": {"this_property": ["r²SCAN+rVV10 finite-difference Γ-point phonons with their ground state (20 atoms, 72 k-points): 10 min on 16 vCPUs (Intel Xeon).", "r²SCAN DFPT permittivity and Born charges with their ground state (20 atoms, 72 k-points, further k-points of its own for the field's response): 4.7 min on 16 vCPUs (Intel Xeon).", "Together these used 4.0 vCPU-hours."]}}